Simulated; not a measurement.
{"formula": "Tl3CdNp2O9", "space_group": "P-3m1", "property": "relaxed structure and formation energy", "method": {"name": "r²SCAN+U (U = 1 eV on Np)", "program": "dft", "known_error": "On 18 oxides and halides of Np and Pu in our tests, each left out of the fit of its elements' energies, it missed measured formation enthalpies by 0.04 eV per atom on average, but, partly against estimated enthalpies, it put some halides 0.05 to 0.27 too low."}, "notes": ["A learned potential took the relaxation's first steps, and DFT finished it. No distortion of lower symmetry was looked for, except any that an order of spins or orbitals brings, so the crystal may be unstable against one.", "The values with spin–orbit coupling rest on a further run, with no atom moved and the spins started along c. All the others leave it out.", "The hull is built from a list of measured and predicted phases of these elements, in the same method. Most of those were relaxed by a learned potential and then loosely by DFT, which in a few left the potential's cell as it was.", "The energies of the metals with a U, and of O₂, F₂ and Cl₂, each have a shift that is fitted to measured formation enthalpies.", "The states at the Fermi level are averaged over about 0.1 eV.", "A label such as Tl1 counts that element's sites, in the structure's order.", "The formation energy is relative to hcp Tl, hcp Cd, Np's fitted energy and O₂'s fitted energy.", "Our list of phases has no other structure of this formula, so none was compared.", "The moments on neptunium are the spins alone, without the orbital moment, which opposes the spin and is usually as large or larger. The real moments on neptunium, and their order, may be quite different, or they may vanish.", "Neptunium has no stable isotope, so this crystal is radioactive.", "The formation energy isn't corrected for spin–orbit coupling.", "r²SCAN+U can choose the wrong magnetic order, or give one to a crystal that really has none."], "caution": "Some of these results are doubtful; see the notes after them.", "structure": {"cell": {"a": 6.03, "c": 7.445}, "sites": [["Tl", "1a", 0, 0, 0], ["Tl", "2d", "1/3", "2/3", 0.3536], ["Cd", "1b", 0, 0, 0.5], ["Np", "2d", "1/3", "2/3", 0.8338], ["O", "3e", 0.5, 0, 0], ["O", "6i", 0.1757, 0.8243, 0.681]], "relaxed_in": "r²SCAN+U (U = 1 eV on Np)", "before_relaxation": {"source": "a calculated one from the Alexandria database", "space_group": "P-3m1", "cell": {"a": 6.125, "c": 7.534}, "sites": [["Tl", "1a", 0, 0, 0], ["Tl", "2d", "1/3", "2/3", 0.3489], ["Cd", "1b", 0, 0, 0.5], ["Np", "2d", "1/3", "2/3", 0.8371], ["O", "3e", 0.5, 0, 0], ["O", "6i", 0.1792, 0.8208, 0.6864]]}}, "values": {"formation_energy_eV_per_atom": -1.959, "energy_above_hull_meV_per_atom": 99, "band_gap_eV": 0.0, "states_at_fermi_level_per_eV_per_atom": 0.35, "unenhanced_sommerfeld_coefficient_mJ_per_K2_per_mol_of_atoms": 0.83, "density_g_per_cm3": 9.52, "volume_Å3_per_atom": 15.63, "magnetic_order": "antiferromagnetic", "kind_of_order_is_decided_in_this_method": true, "net_moment_μB_per_formula_unit": 0.0, "band_gap_with_spin_orbit_eV": 0.0, "states_at_fermi_level_with_spin_orbit_per_eV_per_atom": 0.4, "dimensions_of_bonding": 3, "is_polar": false, "nearest_neighbours_Å": {"Np–O": 2.0, "Cd–O": 2.28, "Tl–O": 2.94}, "neighbours": {"Tl1": "12 O (6 at 3.00 and 6 at 3.01 Å) [TlO₁₂ cuboctahedron]", "Tl2": "12 O (3 at 2.94, 6 at 3.03 and 3 at 3.16 Å) [TlO₁₂ cuboctahedron]", "Cd": "6 O at 2.28 Å [CdO₆ octahedron]", "Np": "6 O (3 at 2.00 and 3 at 2.14 Å) [NpO₆ octahedron]", "O1": "2 Np at 2.14 Å (180° apart) and 4 Tl (2 at 3.01 and 2 at 3.16 Å)", "O2": "1 Np at 2.00 Å, 1 Cd at 2.28 Å and 4 Tl (1 at 2.94, 1 at 3.00 and 2 at 3.03 Å)"}, "shortest_distances_of_other_pairs_Å": {"Tl–Np": 3.58, "Tl–Cd": 3.65}, "lowest_mixture_of_other_formulas": [{"formula": "Tl2Np2O7", "space_group": "Imma", "share_of_atoms": 0.55, "formation_energy_eV_per_atom": -2.406, "structure_is_by_analogy": true}, {"formula": "Tl2NpO4", "space_group": "I4/mmm", "share_of_atoms": 0.233, "formation_energy_eV_per_atom": -2.077, "structure_is_by_analogy": true}, {"formula": "CdO", "space_group": "Fm-3m", "share_of_atoms": 0.133, "formation_energy_eV_per_atom": -1.331, "structure_is_from": "the Materials Project"}, {"formula": "Tl2O3", "space_group": "Ia-3", "share_of_atoms": 0.083, "formation_energy_eV_per_atom": -0.872, "structure_is_from": "the Materials Project"}], "energy_above_that_mixture_meV_per_atom": 99}, "notes_on_the_results": {"notes": ["Through its 12 O, Tl1 shares faces with 6 Tl, 2 Cd and 6 Np, and corners with 12 Tl. Through its 12 O, Tl2 shares faces with 6 Tl, 3 Cd and 5 Np, and corners with 12 Tl. Through its 6 O, Cd shares faces with 8 Tl, and corners with 6 Np. Through its 6 O, Np shares faces with 8 Tl, and corners with 3 Cd and 3 Np (Np–O–Np 180°).", "Occupations of the f shells' natural orbitals, out of 1 for each spin, with U = 1 eV on Np: Np, majority 0.99, 0.37 × 3, 0.16, 0.14 × 2 and minority 0.25 × 3, 0.14, 0.13 × 2, 0.01. These 5f orbitals are found without spin–orbit coupling, which would mix them, so the real states are combinations of them.", "The electrons with a U may settle in several states, and this is the lowest that a search found in this cell.", "Its Fermi level lies about 0.3 eV below a gap of about 1.9 eV, with 2 holes between them for every 30 atoms.", "The crystal comes out as a metal with its U, which suits insulators: a U favours moments, and an order of charges or orbitals that would open a gap can be missed."]}, "run_times": {"relaxation_and_ground_state": ["The learned potential PET-OMat, first guess at the structure, which DFT may not use (15 atoms): 9 s on 4 vCPUs (AMD EPYC).", "r²SCAN+U single point, 18 runs: from 17 s (15 atoms, 100 k-points, light settings) to 93 s (15 atoms, 4×4×4 k-mesh, spin-polarised, light settings) on 4 vCPUs (Intel Xeon), summing to 14 min.", "r²SCAN+U single point, 13 runs: from 11 s (30 atoms, 50 k-points, spin-polarised, light settings) to 66 s (30 atoms, 72 k-points, spin-polarised, light settings) on 16 vCPUs (Intel Xeon), summing to 7.8 min.", "r²SCAN+U search for the lowest filling of the orbitals, 2 runs (spin-polarised, light settings): 32 s (30 atoms, 9 k-points) and 3.8 min (15 atoms, 18 k-points) on 4 vCPUs (Intel Xeon).", "r²SCAN+U relaxation, 2 runs (15 atoms, 144 k-points, 7 steps): 40 s and 66 s (spin-polarised) on 16 vCPUs (Intel Xeon).", "r²SCAN+U single point with band energies (30 atoms, 243 k-points, bands at 99 k-points, spin-polarised): 2.9 min on 16 vCPUs (Intel Xeon).", "r²SCAN+U single point with density of states (30 atoms, 50 k-points, 400-point k-mesh for the density of states, spin-polarised): 44 s on 16 vCPUs (Intel Xeon).", "r²SCAN+U+SOC single point with density of states (30 atoms, 50 k-points, 400-point k-mesh for the density of states): 16 min on 16 vCPUs (Intel Xeon).", "Together these used 9.0 vCPU-hours."]}}